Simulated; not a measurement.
{"formula": "Sc5CuIn3", "space_group": "P6_3/mcm", "property": "orbital make-up of the electronic states", "method": {"name": "r²SCAN, with Löwdin's projections of the states", "program": "our DFT code", "known_error": "In our tests on 61 crystals, our DFT code and VASP agreed within 0.05 eV on a centre and 1 point on a share nine times in ten, but another choice of orbitals often changes a share by 10 to 60% of itself, and typically moves a centre by 0.1 eV, or by 0.3 for an early metal's d and 0.7 for a metal's p."}, "notes": ["Our DFT code projects the states on free atoms' orbitals, made orthogonal by Löwdin's method, and our own script averages over energy, so counts and shares are approximate.", "A shell's centre is the mean energy of the middle 80% of its filled states, over all its element's atoms, and its marks are the means around their 10% and 90% points. Its count includes its share of the bonds, so a formally empty shell has one too.", "Energies are from the Fermi level, and states are counted down to −12 eV, or −17 for Sc 3d, In 5s and In 5p. A shell may have gaps between its marks, so its centre is a mean and needn't be a level. Weight in a distant band can pull a mark far out, and the centre too.", "Densities of states are of both spins, and are converged to about 5%, except beside narrow peaks and in dips. Those at the Fermi level are averaged over about 0.1 eV, so beside a steep edge they take in its tail.", "The rest of the states lies in shells that aren't named, such as most elements' outer s, or in no orbital, as between the atoms. Most metals' empty p shells aren't projected on, so their neighbours' counts and shares take in part of that weight.", "The d shell of Sc is wide enough to take in part of the neighbours' states, so its weight in the filled states and at the Fermi level can be too high.", "These states are calculated without spin–orbit coupling, which would split In 5p."], "values": {"filled_shells": {"Sc 3d": {"electrons_per_atom": 1.8, "centre_eV": -1.35, "lower_mark_eV": -4.3, "upper_mark_eV": -0.2}, "Cu 3d": {"electrons_per_atom": 9.7, "centre_eV": -3.31, "lower_mark_eV": -3.6, "upper_mark_eV": -2.8}, "In 5s": {"electrons_per_atom": 1.3, "centre_eV": -5.58, "lower_mark_eV": -7.0, "upper_mark_eV": -2.8}, "In 5p": {"electrons_per_atom": 2.8, "centre_eV": -1.71, "lower_mark_eV": -4.4, "upper_mark_eV": -0.4}}, "states_at_the_fermi_level_per_eV_per_atom": 0.77, "mean_states_per_eV_per_atom_in_ranges_from_the_fermi_level": {"−1.5 to 0 eV": 0.83, "−0.3 to 0 eV": 0.89, "0 to 0.3 eV": 0.8, "0 to 1.5 eV": 0.89}, "shares_at_the_fermi_level_percent": {"Sc 3d": 69, "In 5p": 23, "Cu 3d": 3, "the rest": 6}, "states_at_the_fermi_level_per_eV_per_atom_of_its_element": {"Sc 3d": 0.95, "Cu 3d": 0.19, "In 5s": 0.009, "In 5p": 0.52}}, "structure": {"cell": {"a": 8.633, "c": 6.167}, "sites": [["Sc", "4d", "1/3", "2/3", 0], ["Sc", "6g", 0.2566, 0, 0.25], ["Cu", "2b", 0, 0, 0], ["In", "6g", 0.6079, 0, 0.25]], "relaxed_in": "r²SCAN", "starting_structure": "a calculated one from the Open Quantum Materials Database"}, "ground_state": {"method": "r²SCAN", "program": "our DFT code", "energy_above_hull_meV_per_atom": 37, "magnetic_order": "none"}, "notes_on_the_results": {"notes": ["Within 1.5 eV of the Fermi level the density of states, per eV and atom and averaged over about 0.1 eV, is highest (1.29) at +0.65 eV. It stays above half of that from −1.53 to +1.28 eV, which reaches beyond those 1.5 eV. Within 1.5 eV of the Fermi level it is lowest (0.45) at +1.45 eV."]}, "run_times": {"this_property": ["Our DFT code, r²SCAN single point with density of states (18 atoms, 150 k-points, 891-point k-mesh for the density of states): 32 s on 16 vCPUs (AMD EPYC)."]}}